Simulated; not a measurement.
{"formula": "Sr2La2MgMnO8", "space_group": "P4/mmm", "property": "refractive index and optical absorption", "method": {"name": "r²SCAN+U by independent particles, moved to HSE06's gap, without excitons, local fields, phonons or spin–orbit coupling", "program": "dft", "known_error": "We have no test on magnets, and in our tests on 54 other crystals with direct gaps over 1.2 eV, it missed the refractive index measured below the gap by 3% on average."}, "notes": ["HSE06 can hold up moments and open a false gap in a compound that is really a metal, as many with one d electron or a mixed valence are.", "The onsets share the error of HSE06's gap. In our tests on 44 magnetic insulators of 3d metals, HSE06 missed the measured gap, mostly an edge of absorption, by 0.7 eV on average, and was usually too wide.", "The remaining notes are on the crystal's structure and ground state.", "In our tests on oxides, the gap in r²SCAN with a U missed measured ones by 0.5 eV on average, and was about as often too wide as too narrow.", "r²SCAN+U can choose the wrong magnetic order, or give one to a crystal that really has none."], "caution": "Some of these results are doubtful; see the notes after them.", "structure": {"cell": {"a": 3.819, "c": 12.6}, "sites": [["Sr", "2g", 0, 0, 0.3604], ["La", "2h", 0.5, 0.5, 0.139], ["Mg", "1a", 0, 0, 0], ["Mn", "1d", 0.5, 0.5, 0.5], ["O", "2e", 0, 0.5, 0.5], ["O", "2f", 0, 0.5, 0], ["O", "2g", 0, 0, 0.1718], ["O", "2h", 0.5, 0.5, 0.3439]], "relaxed_in": "r²SCAN+U (U = 1.7 eV on Mn)", "starting_structure": "a calculated one from the Alexandria database"}, "values": {"refractive_index_at_long_wavelengths": 2.18, "electronic_permittivity": 4.76, "refractive_index_at_589_nm": 2.34, "refractive_index_at_589_nm_by_polarisation": {"across c": 2.33, "along c": 2.36}, "birefringence_at_long_wavelengths": 0.048, "birefringence_at_589_nm": 0.023, "abbe_number": null, "onset_of_direct_absorption_at_1_per_μm_eV": 2.35, "onset_above_band_gap_eV": 0.77, "onset_of_direct_absorption_at_10_per_μm_eV": 3.1, "direct_absorption_at_589_nm_per_μm": 0.049, "efficiency_of_an_ideal_solar_cell_0.5_μm_thick_by_direct_absorption_percent": 10.2}, "ground_state": {"method": "r²SCAN+U", "program": "dft", "energy_above_hull_meV_per_atom": 78, "magnetic_order": "antiferromagnetic"}, "notes_on_the_results": {"notes": ["Every transition is moved up by 1.05 eV, which makes the least direct gap 1.58 eV, as in HSE06. That is also its band gap.", "The transition across r²SCAN+U's least direct gap is forbidden or nearly so: its Kane energy 2|p|²/m is under 0.01 eV. The first transition at that point whose mean Kane energy is 1 eV or more lies 0.80 eV higher.", "Direct absorption that is under 1 per μm, but can still matter in a thick piece, begins at the least direct gap of 1.58 eV.", "The polarisations' onsets lie close together: their spread, from where one reaches 1 per μm to where all do, is 0.02 eV.", "Up to 9 eV, the mean ε₂, smoothed by 0.1 eV, has peaks of 2.2 at 3.5 eV, 3.2 at 5.5 eV, 5.2 at 6.3 eV and 4.8 at 8.0 eV.", "Light of 589 nm lies above the direct gap, so the index there is the real part of a complex one, which we haven't tested and which can change fast with the wavelength. The mean index rises by 0.1294 from 656 to 486 nm, for an Abbe number of 10.4, which doesn't count, since the crystal absorbs at or near those wavelengths.", "Sunlight (AM1.5G) offers 26.2 mA/cm² above the band gap of 1.58 eV, of which a film 500 nm thick on a mirror, with no reflection at its front, absorbs 8.8. With only the radiative loss of a perfect absorber with that gap, a film's efficiency would be 10.2%. That is as uncertain as the absorption near the edge.", "The shift exceeds the gap that it corrects, so the strength of the absorption near the edge is uncertain. Where that absorption is strong, the index is uncertain too, even at long wavelengths. In a magnet one shift for all transitions is crude, and those within an ion's own shell, which colour many such crystals, are missing. r²SCAN+U misplaces the f levels of La, so the transitions from or to them are unreliable.", "The remaining notes are on the crystal's structure and ground state.", "The crystal lies 78 meV per atom above another structure of this formula, one from the Materials Project in space group Pmm2."]}, "run_times": {"this_property": ["HSE06 single point with band energies (28 atoms, 25 k-points, bands at 5 k-points, spin-polarised): 2.2 min on 16 vCPUs (AMD EPYC).", "r²SCAN+U single point with independent-particle optics (28 atoms, 100 k-points, 50-point k-mesh for the optics, 274 bands, k·p interpolation between the k-points, spin-polarised): 65 s on 16 vCPUs (AMD EPYC).", "r²SCAN+U single point with independent-particle optics (28 atoms, 100 k-points, 1 k-point for the optics, 114 empty bands, spin-polarised): 28 s on 16 vCPUs (AMD EPYC).", "Together these used 59 vCPU-minutes."]}}